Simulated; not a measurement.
{"formula": "Ba2CaPt7B2", "space_group": "R-3m", "property": "Bader charges", "method": {"name": "r²SCAN, with Bader's analysis of the density", "program": "our DFT code", "known_error": "In our tests on over 100 crystals, our DFT code's and VASP's mean charges of an element differed by 0.01 e in the median, and by about 0.3 e at most, in perchlorates, where our DFT code's match a calculation with all the electrons."}, "notes": ["Sites are numbered by element in the order of the structure's list, and are given only where an element's atoms differ by 0.05 e or more.", "A Bader charge is not an oxidation state: in a salt it's usually smaller, and in an alloy it also counts how the atoms share the space.", "Our own script averages the atoms' charges, and gives any maximum of the density on a bond between two like atoms of a non-metal or metalloid to those atoms.", "Electrons between the atoms, as in an electride, count as an atom's unless the density has a maximum there.", "The values leave out spin–orbit coupling."], "values": {"mean_charges_e": {"Ba": 1.23, "Ca": 1.46, "Pt": -0.66, "B": 0.37}, "charges_of_unlike_sites_e": {"Pt1": -0.76, "Pt2": -0.65}, "mean_basin_volumes_Å3": {"Ba": 22.3, "Ca": 12.4, "Pt": 20.7, "B": 6.3}}, "structure": {"cell": {"a": 5.596, "c": 23.697}, "sites": [["Ba", "6c", 0, 0, 0.1424], ["Ca", "3a", 0, 0, 0], ["Pt", "3b", 0, 0, 0.5], ["Pt", "18h", 0.1647, 0.8353, 0.3953], ["B", "6c", 0, 0, 0.3306]], "relaxed_in": "r²SCAN", "starting_structure": "a calculated one from the Open Quantum Materials Database"}, "ground_state": {"method": "r²SCAN", "program": "our DFT code", "energy_above_hull_meV_per_atom": 0, "magnetic_order": "none"}, "run_times": {"this_property": ["Our DFT code, r²SCAN single point with Bader charges (12 atoms, 500 k-points): 43 s on 4 vCPUs (AMD EPYC)."]}}